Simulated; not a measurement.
{"formula": "AgZn2", "space_group": "Cm", "property": "relaxed structure and formation energy", "method": {"name": "r²SCAN", "program": "dft", "known_error": "On alloys and other crystals with few anions or none in our tests, it missed measured formation enthalpies by 0.05 eV per atom and volumes by 1.5% on average. Its competing phases and elements may have used any of our builds. Put on one zero, their energies agreed within 0.13 meV per atom in nine of ten, but about one magnetic run in fifty ended in another state."}, "notes": ["A learned potential took the relaxation's first steps, and DFT finished it. No distortion of lower symmetry was looked for, except any that an order of spins or orbitals brings, so the crystal may be unstable against one.", "The hull is built from a list of measured and predicted phases of these elements, in the same method. Most of those were relaxed by a learned potential and then loosely by DFT, which in a few left the potential's cell as it was.", "In our tests the cohesive energies of 22 transition metals missed by 0.4 eV per atom on average, and a compound carries its elements' errors in proportion.", "The states at the Fermi level are averaged over about 0.1 eV.", "A label such as Ag1 counts that element's sites, in the structure's order.", "The formation energy is relative to fcc Ag and hcp Zn."], "structure": {"cell": {"a": 10.062, "b": 2.837, "c": 6.548, "beta": 103.27}, "sites": [["Ag", "2a", 0, 0, 0], ["Ag", "2a", 0.3248, 0, 0.6502], ["Zn", "2a", 0.0507, 0, 0.6007], ["Zn", "2a", 0.3817, 0, 0.2683], ["Zn", "2a", 0.6615, 0, 0.3261], ["Zn", "2a", 0.7199, 0, 0.9388]], "relaxed_in": "r²SCAN", "before_relaxation": {"source": "a calculated one from the Alexandria database", "space_group": "Cm", "cell": {"a": 10.23, "b": 2.874, "c": 6.658, "beta": 104.05}, "sites": [["Ag", "2a", 0, 0, 0], ["Ag", "2a", 0.3246, 0, 0.6479], ["Zn", "2a", 0.0503, 0, 0.6014], ["Zn", "2a", 0.3822, 0, 0.2673], ["Zn", "2a", 0.6619, 0, 0.3246], ["Zn", "2a", 0.7195, 0, 0.9356]]}}, "values": {"formation_energy_eV_per_atom": -0.03, "energy_above_hull_meV_per_atom": 18, "cohesive_energy_eV_per_atom": 1.97, "band_gap_eV": 0.0, "states_at_fermi_level_per_eV_per_atom": 0.23, "unenhanced_sommerfeld_coefficient_mJ_per_K2_per_mol_of_atoms": 0.54, "density_g_per_cm3": 8.71, "volume_Å3_per_atom": 15.16, "magnetic_order": "none", "dimensions_of_bonding": 3, "is_polar": true, "nearest_neighbours_Å": {"Ag–Zn": 2.69, "Zn–Zn": 2.72}, "neighbours": {"Ag1": "8 Zn at 2.73 to 2.78 Å and 4 Ag (2 at 2.84 and 2 at 2.92 Å) [anticuboctahedron]", "Ag2": "8 Zn (1 at 2.69, 1 at 2.70 and 6 at 2.76 Å) and 4 Ag (2 at 2.84 and 2 at 2.92 Å) [anticuboctahedron]", "Zn1": "4 Ag (1 at 2.70, 2 at 2.76 and 1 at 2.78 Å) and 8 Zn (2 at 2.72, 2 at 2.82 and 4 at 2.84 Å) [anticuboctahedron]", "Zn2": "3 Ag (1 at 2.69 and 2 at 2.73 Å) and 9 Zn at 2.73 to 2.84 Å [anticuboctahedron]", "Zn3": "8 Zn at 2.72 to 2.84 Å and 4 Ag at 2.76 Å [anticuboctahedron]", "Zn4": "7 Zn (1 at 2.73, 2 at 2.78 and 4 at 2.84 Å) and 5 Ag (2 at 2.73, 1 at 2.75 and 2 at 2.76 Å) [anticuboctahedron]"}, "lowest_mixture_of_other_formulas": [{"formula": "Ag6Zn7", "space_group": "R-3m", "share_of_atoms": 0.565, "formation_energy_eV_per_atom": -0.052, "structure_is_from": "Alexandria"}, {"formula": "AgZn5", "space_group": "P-62m", "share_of_atoms": 0.435, "formation_energy_eV_per_atom": -0.032, "structure_is_from": "OQMD"}], "energy_above_that_mixture_meV_per_atom": 13}, "notes_on_the_results": {"notes": ["The crystal lies 18 meV per atom above another structure of this formula, one built by analogy with a form of AgBe₂, in space group Fd-3m. That structure has a formation energy of −0.048 eV per atom and 15.0 Å³ per atom, and is listed with 6 atoms in its primitive cell. On its own mesh of k-points, that structure's gap is zero in r²SCAN.", "No lower state came from starting with parallel spins."]}, "run_times": {"relaxation_and_ground_state": ["The learned potential PET-MAD, first guess at the structure, which DFT may not use (6 atoms): 17 s on 4 vCPUs (AMD EPYC).", "r²SCAN single point, 5 runs (6 atoms): from 11 s (400 k-points, light settings) to 24 s (960 k-points) on 4 vCPUs (AMD EPYC), summing to 84 s.", "r²SCAN relaxation, 2 runs (6 atoms, 6 steps): 15 s (480 k-points) and 23 s (960 k-points) on 16 vCPUs (AMD EPYC).", "r²SCAN single point with band energies (6 atoms, 480 k-points, bands at 676 k-points): 15 s on 16 vCPUs (AMD EPYC).", "Together these used 21 vCPU-minutes."]}}